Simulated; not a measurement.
{"formula": "Y2NiIr4Si3", "space_group": "P-4m2", "property": "plasma frequency and Fermi velocity", "method": {"name": "r²SCAN", "program": "The DFT code and BoltzTraP2 26.3.1", "known_error": "In our tests on 28 metals, its plasma frequencies missed the measured ones by 13% in the median and were mostly too high, most of all in the magnets Fe and FeSn, at 1.7 and 2.6 times the measured."}, "notes": ["BoltzTraP2 interpolated the bands from 180 irreducible k-points. The sums over the Fermi surface are at 300 K, without spin–orbit coupling. The plasma frequency is Drude's, unscreened. All electrons are taken to have one mean free path λ, which isn't calculated. Correlations that make electrons heavier are left out.", "These are the figures of the magnetic order that is given, and can change much with that order."], "caution": "The crystal's structure or ground state is in some doubt; see the notes after the results.", "structure": {"cell": {"a": 4.078, "c": 9.885}, "sites": [["Y", "2g", 0, 0.5, 0.2461], ["Ni", "1a", 0, 0, 0], ["Ir", "1c", 0.5, 0.5, 0.5], ["Ir", "1d", 0, 0, 0.5], ["Ir", "2g", 0, 0.5, 0.8674], ["Si", "1b", 0.5, 0.5, 0], ["Si", "2g", 0, 0.5, 0.63]], "relaxed_in": "r²SCAN", "starting_structure": "a calculated one from the Alexandria database"}, "values": {"plasma_frequency_eV": 2.61, "rms_fermi_velocity_1e5_m_per_s": 3.04, "resistivity_times_mean_free_path_1e-16_ohm_m2": 23.0, "lowest_plasma_frequency_eV": 1.1, "highest_plasma_frequency_eV": 3.1, "resistivity_times_mean_free_path_along_best_axis_1e-16_ohm_m2": 16.4, "resistivity_times_mean_free_path_along_worst_axis_1e-16_ohm_m2": 112}, "ground_state": {"method": "r²SCAN", "program": "dft", "energy_above_hull_meV_per_atom": 32, "magnetic_order": "antiferromagnetic", "kind_of_order_is_decided_in_this_method": false}, "notes_on_the_results": {"notes": ["The plasma frequency is 3.10 eV in the ab plane and 1.10 along c, with a root mean square of 2.61. On their own k-mesh, these sums have 0.46 states per eV and atom at the Fermi level.", "The resistivity times λ is 16.4 × 10⁻¹⁶ Ω m² in the ab plane and 112 along c, with a harmonic mean of 23.0.", "The remaining notes are on the crystal's structure and ground state.", "The magnetic order is undecided, since the lowest states are too close to rank with confidence. DFT often gives a metal weak moments that the real one lacks, so this one's may not be real."]}, "run_times": {"this_property": ["r²SCAN single point with band energies, 5 runs (20 atoms, 288 k-points, spin-polarised): from 60 s (bands at 40 k-points) to 3.9 min (bands at 320 k-points) on 16 vCPUs (AMD EPYC), summing to 11 min.", "BoltzTraP2, band interpolation and Boltzmann transport, 3 runs (20 atoms, 26 bands): from 4 s (40 irreducible k-points) to 6 s (180 irreducible k-points) on 4 vCPUs (AMD EPYC), summing to 14 s.", "Together these used 2.8 vCPU-hours."]}}